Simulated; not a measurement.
{"title": "Electromigration: the electrons' wind on Al as it jumps into a vacancy of Al3Ti", "method": "Plane-wave PAW DFT, at 570 eV with a Fermi–Dirac smearing of 0.1 eV and no spin–orbit coupling, in a cell of 128 sites at the cold lattice. r²SCAN relaxed this named jump's ends, from shaken starts, and its path, by a nudged elastic band of five images that also tried three routes to the side, and searched its start and top for lower electronic states. Other routes through the crystal weren't searched here. On a spline through that band, and with no further relaxation, 11 images gave self-consistent Hamiltonians on 4×4×4 k-points, which the program projected on s, p and d orbitals on 2×2×2. The highest energy is that of a parabola through the top three. The wind is from our own script, and not from that program. It sets each Hamiltonian into the infinite crystal, solves for the scattered waves at the Fermi level (broadened by 0.06 eV) to all orders, fills them as a current would with one relaxation time for all, and sums their work on the atom and its yielding neighbours. Between images it interpolates the Hamiltonians by a cubic, and takes more points of that wherever the force peaks. PBEsol, RPBE and LAK take the same path, scaled to each one's own volume of the crystal, and start from the same spin state. This is a jump in the bulk, whereas atoms in a thin line mostly move along its boundaries and faces. LAK's energies aren't given.", "our tests": "From cells of 64 sites to ones of 108 or 125, r²SCAN's K changed by 1 to 11% for the own atoms of Al, Cu and Mo, by 9 µΩ·cm (over half of a value near zero) for Rh's, and by 40% for Ni in NiAl. From about 100 sites to twice as many, it changed by 7% for that jump and by 4% for one of Al in CuAl2. Twice as many images changed it by 2% or less for Mn in Cu and Nb in Al3Nb, by 3 and 12 µΩ·cm (17% and nearly all, of values near zero) for Ir in IrAl and Rh in RhSi, and by 6 to 48% for Co in Cu, Rh, Ir, W and Co2Si, whose electronic state seems to switch on the way. A band of 11 images changed it by at most 5% in five crooked jumps, and twice the broadening raised Mo's by 11%. On unrelaxed jumps in PBEsol, a rough second route through the program's own linear response gave the force at the top within about 15% in Cu and Al and 35% in Mo. The single relaxation time is untested, and matters most where electrons and holes nearly cancel.", "lab check": "This method missed its lab check. Against 14 firmly measured effective charges times resistivities, nearly all in noble or simple metals, the main method had the wrong sign in 1 (sodium, whose cold cell distorted), and erred by a factor of 1.7 on average, with a wrong sign counted as tenfold. Against 14 less certain ones it had the wrong sign in 4, and the factor was 3.3. In transition metals its sign was wrong in 3 of 4. Most measurements include the direct force, and laboratories differ severalfold. We found none for Ru, Mo, Rh, Ir, W or a compound.", "host": {"formula": "Al3Ti", "structure": "D022", "space group": "I4/mmm (139)", "a, b and c in r²SCAN, Å": [3.827, 3.827, 8.556]}, "jump": {"sites": "from the Al site 2b to the Al site 4d", "length, Å": 2.87, "in units of a, b and c": [0.0, -0.5, -0.25], "its path, in r²SCAN": "With its copies this jump leads through the whole crystal."}, "result": {"about": "K is the current's work over the whole jump, divided by the jump's length, the charge e and the current density. It's negative where the atom is pushed along the electrons' flow, towards the anode, and K over the metal's resistivity is the wind's part of this jump's effective charge Z*. The field's direct force isn't in it. An element's measured Z* combines all the jumps that carry it through the crystal, and a solute's also has the flow of vacancies around it.", "the wind's coefficient K, in µΩ·cm, for a current along the jump": {"r²SCAN": -269, "PBEsol": -254, "RPBE": -267, "LAK": -273}, "K with the Fermi level 0.05 eV lower and higher, in r²SCAN": [-267, -268], "direction": "As calculated, with the current along the jump, the wind pushes it along the electrons' flow in each method, and their range is 7% of their mean. K's real sign may be the opposite, since this method often had the wrong sign against the few, uncertain measurements in transition metals. This record's doubts may reach the sign too.", "K for other currents, over the jump's length in their direction, in r²SCAN": {"along c": -272, "across c": -266}, "the size of its mean force at 10 MA/cm², in r²SCAN, eV/µm": 0.27, "the highest energy over the start, with no current, eV": {"r²SCAN": 1.04, "PBEsol": 0.93, "RPBE": 0.86}, "rates": {"about": "The common logarithm of (kT/h) exp(−E/kT), per second, for this jump once the vacancy is there, with the highest energy as E. The prefactor is assumed, so it may be a power of ten or two off. In our tests, larger cells changed such barriers by up to 7%, or by up to about 2.5 powers of ten at 105 °C.", "105 °C": {"r²SCAN": -1.0, "PBEsol": 0.5, "RPBE": 1.4}, "400 °C": {"r²SCAN": 5.4, "PBEsol": 6.2, "RPBE": 6.7}}, "the highest energy over the end, for the jump back, eV": {"r²SCAN": 1.34, "PBEsol": 1.18, "RPBE": 1.15}}, "along the path, in r²SCAN": {"the atom's progress along the jump at each image, Å": [0.04, 0.28, 0.54, 0.84, 1.14, 1.45, 1.75, 2.06, 2.36, 2.62, 2.85], "energy at each image, eV": [0.0, 0.09, 0.33, 0.66, 0.95, 1.04, 0.88, 0.52, 0.11, -0.19, -0.3], "K in each stretch between images, µΩ·cm": [-44, -57, -120, -266, -397, -419, -395, -376, -338, -263], "its nearest atoms in r²SCAN, Å": {"at the start": ["4 Ti at 2.71", "2 Al at 2.82", "1 Al at 2.84", "1 Al at 2.89", "3 Al at 2.90"], "at the top": ["2 Al at 2.47", "2 Ti at 2.63", "1 Al at 2.81"]}, "the whole defect's resistivity, µΩ·cm per at.%": {"by our script, with Ziman's formula, along the jump": {"at the start": 28.3, "at the middle image": 32.2}, "at the start, as a mean over directions": {"by that formula": 26.9, "by the program's own solver, in r²SCAN": 18.1}}}, "doubts": ["Some of these results are doubtful; see the notes after them."], "series": ["The electrons' wind on the host atoms in conductors for wiring"], "structures, in r²SCAN": {"crystal": {"primitive vectors, Å": [[0.0, -3.8266, 0.0], [-3.8266, 0.0, 0.0], [1.9133, -1.9133, -4.2779]], "atoms, Å": ["Ti 0 0 0", "Al -1.9133 -1.9133 0", "Al -1.9133 -3.8266 -2.139", "Al 0 -1.9133 -2.139"], "supercell, in primitive vectors": [[1, -1, 2], [-1, -3, -2], [3, -3, -2]]}, "the jump's two sites, Å": [[-1.9133, -1.9133, 0.0], [-1.9133, -3.8266, -2.139]], "the atom and its nearest at the start, from its first site": ["Al 0 -0.014 -0.043", "Ti 1.926 -1.914 -0.001", "Ti -1.926 -1.914 -0.001", "Ti 1.911 1.912 0", "Ti -1.911 1.912 0", "Al -1.883 -0.03 -2.139", "Al 1.883 -0.03 -2.139", "Al 0 1.901 -2.146", "Al 0 -1.914 2.134", "Al -1.914 -0.004 2.133", "Al 1.915 -0.004 2.133", "Al 0 1.909 2.133", "Al 0 -3.813 -0.044", "Al -3.826 0.002 -0.003", "Al 3.826 0.002 -0.003", "Al 0 3.824 -0.001", "Ti 0 0.013 -4.278", "Ti 0 0.001 4.276", "Al 1.883 -3.797 -2.139", "Al -1.883 -3.797 -2.139"], "the atom and its nearest at the top, from its first site": ["Al 0 -0.78 -1.194", "Al -2.108 0.027 -2.201", "Al 2.108 0.027 -2.202", "Ti 2.024 -1.927 0.028", "Ti -2.024 -1.927 0.029", "Al 0 1.867 -2.133", "Ti 0 0.015 -4.242", "Al 0 -3.73 -0.054", "Ti -1.913 1.871 -0.014", "Ti 1.913 1.871 -0.014", "Al 0 -1.886 2.106", "Al 1.881 -3.764 -2.13", "Al -1.881 -3.764 -2.13", "Al -1.902 -1.904 -4.231", "Al 1.902 -1.904 -4.231", "Al 1.921 -0.01 2.118", "Al -1.921 -0.01 2.118", "Al -3.856 0.009 0.023", "Al 3.856 0.009 0.023", "Al -3.872 -1.947 -2.134", "Al 3.872 -1.947 -2.134"]}, "notes_on_the_results": {"doubts": ["Our script's resistivity of the defect at rest is 49% above that of the program's own solver, so its models or its single relaxation time may not suit this case."]}, "run_times": ["r²SCAN relaxation of the perfect crystal (4 atoms): 9 s on 8 vCPUs (AMD EPYC).", "r²SCAN relaxations and nudged elastic band in the DFT code (127 atoms): 3,854 s on 16 vCPUs (AMD EPYC).", "r²SCAN single points along a jump, with their models in local orbitals, in the DFT code (127 atoms): 3,627 s on 32 vCPUs (Intel Xeon).", "PBEsol stresses of the perfect crystal, for its volume, in the DFT code (4 atoms): 13 s on 8 vCPUs (AMD EPYC).", "PBEsol single points along a jump, with their models in local orbitals, in the DFT code (127 atoms): 1,769 s on 32 vCPUs (AMD EPYC).", "RPBE stresses of the perfect crystal, for its volume, in the DFT code (4 atoms): 13 s on 8 vCPUs (AMD EPYC).", "RPBE single points along a jump, with their models in local orbitals, in the DFT code (127 atoms): 2,343 s on 32 vCPUs (Intel Xeon).", "LAK stresses of the perfect crystal, for its volume, in the DFT code (4 atoms): 37 s on 8 vCPUs (Intel Xeon).", "LAK single points along a jump, with their models in local orbitals, in the DFT code (127 atoms): 6,687 s on 32 vCPUs (Intel Xeon).", "r²SCAN residual resistivity in the DFT code (127 atoms): 309 s on 16 vCPUs (AMD EPYC)."]}